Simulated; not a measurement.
{"formula": "Y3Au3Ga8", "space_group": "C2/m", "property": "orbital make-up of the electronic states", "method": {"name": "r²SCAN, with Löwdin's projections of the states", "program": "our DFT code", "known_error": "In our tests on 61 crystals, our DFT code and VASP agreed within 0.05 eV on a centre and 1 point on a share nine times in ten, but another choice of orbitals often changes a share by 10 to 60% of itself, and typically moves a centre by 0.1 eV, or by 0.3 for an early metal's d and 0.7 for a metal's p."}, "notes": ["Our DFT code projects the states on free atoms' orbitals, made orthogonal by Löwdin's method, and our own script averages over energy, so counts and shares are approximate.", "A shell's centre is the mean energy of the middle 80% of its filled states, over all its element's atoms, and its marks are the means around their 10% and 90% points. Its count includes its share of the bonds, so a formally empty shell has one too.", "Energies are from the Fermi level, and states are counted down to −12 eV, or −17 for Y 4d, Ga 4s and Ga 4p. A shell may have gaps between its marks, so its centre is a mean and needn't be a level. Weight in a distant band can pull a mark far out, and the centre too.", "Densities of states are of both spins, and are converged to about 5%, except beside narrow peaks and in dips. Those at the Fermi level are averaged over about 0.1 eV, so beside a steep edge they take in its tail.", "The rest of the states lies in shells that aren't named, such as most elements' outer s, or in no orbital, as between the atoms. Most metals' empty p shells aren't projected on, so their neighbours' counts and shares take in part of that weight.", "The d shell of Y is wide enough to take in part of the neighbours' states, so its weight in the filled states and at the Fermi level can be too high.", "These states are calculated without spin–orbit coupling, which would split Au 5d."], "structure": {"cell": {"a": 15.774, "b": 4.311, "c": 9.812, "beta": 127.21}, "sites": [["Y", "2a", 0, 0, 0], ["Y", "4i", 0.3072, 0, 0.317], ["Au", "2c", 0, 0, 0.5], ["Au", "4i", 0.3491, 0, 0.711], ["Ga", "4i", 0.145, 0, 0.4276], ["Ga", "4i", 0.1487, 0, 0.8745], ["Ga", "4i", 0.3394, 0, 0.9596], ["Ga", "4i", 0.4905, 0, 0.2956]], "relaxed_in": "r²SCAN", "starting_structure": "a calculated one from the Alexandria database"}, "values": {"filled_shells": {"Y 4d": {"electrons_per_atom": 2.1, "centre_eV": -2.72, "lower_mark_eV": -7.4, "upper_mark_eV": -0.3}, "Au 5d": {"electrons_per_atom": 9.5, "centre_eV": -5.49, "lower_mark_eV": -6.6, "upper_mark_eV": -4.0}, "Ga 4s": {"electrons_per_atom": 1.1, "centre_eV": -6.79, "lower_mark_eV": -10.1, "upper_mark_eV": -2.0}, "Ga 4p": {"electrons_per_atom": 2.2, "centre_eV": -3.74, "lower_mark_eV": -8.3, "upper_mark_eV": -0.8}}, "states_at_the_fermi_level_per_eV_per_atom": 0.37, "mean_states_per_eV_per_atom_in_ranges_from_the_fermi_level": {"−1.5 to 0 eV": 0.39, "−0.3 to 0 eV": 0.35, "0 to 0.3 eV": 0.34, "0 to 1.5 eV": 0.33}, "shares_at_the_fermi_level_percent": {"Y 4d": 40, "Ga 4p": 34, "Ga 4s": 11, "Au 5d": 7, "the rest": 7}, "states_at_the_fermi_level_per_eV_per_atom_of_its_element": {"Y 4d": 0.69, "Au 5d": 0.12, "Ga 4s": 0.073, "Ga 4p": 0.22}}, "ground_state": {"method": "r²SCAN", "program": "our DFT code", "energy_above_hull_meV_per_atom": 33, "magnetic_order": "none"}, "notes_on_the_results": {"notes": ["Within 1.5 eV of the Fermi level the density of states, per eV and atom and averaged over about 0.1 eV, is highest (0.53) at −1.20 eV. Within 1.5 eV of the Fermi level it is lowest (0.29) at +0.75 eV."]}, "run_times": {"this_property": ["Our DFT code, r²SCAN single point with density of states (14 atoms, 9×9×9 k-mesh, 17×17×17 k-mesh for the density of states): 3.9 min on 16 vCPUs (AMD EPYC)."]}}